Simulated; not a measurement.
{"fragment": "CHC", "formula": "C2H", "face": "tetragonal WSi₂(112)", "about": "Part of a network of reactions for the thermal atomic layer deposition of WSi2 on itself. The slab was cut from the crystal at rev-vdW-DF2's lattice (a = 3.226, c = 7.858 Å), and is 8.4 Å thick, with its lowest 57% of atoms held and Si outermost. In rev-vdW-DF2 it had the lowest surface energy of 19 endings of 9 low-index faces that aren't polar, each in its smallest cell, at chemical potentials midway between those of the film's equilibria with its two neighbouring solids. In rev-vdW-DF2's tests of this slab with Cl, CO and an adatom, a finer k-mesh than the energies' moved an energy of adsorption by up to 0.005 eV (0.3%), a wider cell (where the site was the same) by 0.04 eV (2.4%), and more held layers by 0.09 eV (5.5%), where the percentages are of those energies' mean size. Its outer atoms shift off their symmetric places, in patterns that lie within 0.02 eV a cell of one another. The film is taken to be this form of the crystal, though it may grow in another, or be amorphous.", "method": "Plane-wave PAW DFT. rev-vdW-DF2 made the structures and vibrations, from starts that learned potentials proposed, and r²SCAN+rVV10, optB88-vdW and RPBE are single points on those structures. optB88-vdW is close kin to rev-vdW-DF2, so their agreement shows little, and RPBE has no dispersion, so it binds large fragments too weakly. A star marks what is adsorbed. Each fragment is alone in its cell on a clean face, where a film that grows is crowded and rough. Energies are electronic, with no zero-point energy unless they say so. The slab is W24Si60, with its lowest 48 atoms held, in a cell of 1.24 nm² by 25 Å, with a dipole correction. Its k-mesh is 2×2 shifted for structures and 3×3 for energies, which are extrapolated from a Gaussian smearing of 0.2 eV. Each energy had a search for lower electronic states. rev-vdW-DF2's also tested for a magnet, and the other methods have spin only where it found one. Free molecules and solids were relaxed in rev-vdW-DF2 too, in cells and meshes of their own, and each method has one cutoff for them and the slab. Atoms count as bonded within 1.22 times the sum of their covalent radii plus 0.1 Å, and hollows of different stacking aren't told apart. Wavenumbers are with the slab held still, so by the reduced mass the stretch of a bond to one of its atoms is too low, by up to about half where that atom is much the lighter.", "search": "The learned potential PET-MAD relaxed 40 starts, which were made by docking it at random sites. It then tried 16 changes to the lowest. Another learned potential relaxed 96 more starts. DFT relaxed 2 of the proposed structures.", "known_errors": ["Against 9 binding energies of H, O and small molecules on Ru, Rh and Ir, derived from measurements, the mean absolute error was 0.33 eV (29% of the mean size) in rev-vdW-DF2, 0.49 (43%) in r²SCAN+rVV10, 0.33 (29%) in optB88-vdW and 0.29 (25%) in RPBE. In rev-vdW-DF2, all of them were too strong. RPBE's error is mostly that of NH₃ and two alkanes, which it binds too weakly or not at all. In rev-vdW-DF2, 7 differences between them of over 0.2 eV (0.61 on average) were 25% off, and 100% had the right sign. So rev-vdW-DF2 missed our pass mark (0.2 eV and 25%, with differences under 50% off and 85% right in sign). Trends between faces are barely tested. No measured case had a halogen, a precursor or a large ligand, or was on Mo or a compound.", "A random 75 early fragments were searched again, about three times as hard and from another seed. In rev-vdW-DF2 that found a state over 0.1 eV lower (3% of a mean formation energy) in 6 of them, by at most 0.8 eV. The larger ones among them had had about 50 to 65 starts on PET-MAD, where later ones have 112."], "formation_energy_eV": {"reaction": "2 CH4(g) → CHC* + 3.5 H2(g)", "rev-vdW-DF2": 2.43, "r²SCAN+rVV10": 2.64, "optB88-vdW": 2.43, "RPBE": 3.08, "range": "0.65 eV, 25% of their mean size (0.21 eV without RPBE)", "signs": "agree"}, "in_rev-vdW-DF2": {"bonded": "C to 2 Si and 1 W; C to 1 Si and 1 W", "bonds_to_the_slab_Å": {"C1–Si(s)": [1.86, 1.93], "C1–W(s)": [2.25], "C2–Si(s)": [1.88], "C2–W(s)": [2.31]}, "own_bonds_Å": {"C1–C2": 1.45, "C2–H3": 1.1}, "bader_charge_e": -2.32, "bader_charges_e": {"C1": -1.51, "C2": -0.85, "H3": 0.05}, "work_function_eV": {"clean": 4.63, "with_it": 4.54}, "d_band_centre_of_the_bonded_atoms_when_clean_eV": -0.31, "largest_move_of_a_slab_atom_Å": 0.45, "wavenumbers_cm-1": "338 459 491 565 636 783 1107 1137 3005", "poses_and_their_eV_above_it_on_the_structures_mesh": [["C to 2 Si and 1 W; C to 1 Si and 1 W", 0.0], ["C to 2 Si; C to 1 Si", 0.8]], "structure_Å": "C1 0.00 0.00 0.60; C2 -1.34 -0.44 0.97; H3 -1.93 0.21 1.62; W(s) -1.24 0.16 -1.26; Si(s) 1.32 -0.87 -0.39; Si(s) 0.30 1.85 0.14; Si(s) -2.23 -1.81 0.03"}, "run_times": ["a search for a fragment's poses with the learned potential PET-MAD (87 atoms): 159 s on 16 vCPUs (AMD EPYC).", "relaxations with a learned potential, and not DFT (87 atoms): 11 s on one shared H100.", "rev-vdW-DF2 relaxation of a slab, 3 runs (84 to 87 atoms): 26 to 75 s each on 16 vCPUs (AMD EPYC).", "rev-vdW-DF2 single point on a slab, with a search for lower electronic states, 3 runs (84 to 87 atoms): 16 to 191 s each on 16 vCPUs (AMD EPYC).", "r²SCAN+rVV10 single point on a slab, with a search for lower electronic states, 2 runs (84 to 87 atoms): 82 to 94 s each on 16 vCPUs (AMD EPYC).", "optB88-vdW single point on a slab, with a search for lower electronic states, 2 runs (84 to 87 atoms): 29 to 65 s each on 16 vCPUs (AMD EPYC, Intel Xeon).", "RPBE single point on a slab, with a search for lower electronic states, 2 runs (84 to 87 atoms): 19 to 34 s each on 16 vCPUs (AMD EPYC).", "rev-vdW-DF2 force constants of an adsorbate by finite differences in the DFT code (87 atoms): 389 s on 16 vCPUs (AMD EPYC)."]}